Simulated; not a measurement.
{"formula": "BaRhIrCu", "space_group": "R3m", "property": "Bader charges", "method": {"name": "r²SCAN, with Bader's analysis of the density", "program": "our DFT code", "known_error": "In our tests on over 100 crystals, our DFT code's and VASP's mean charges of an element differed by 0.01 e in the median, and by about 0.3 e at most, in perchlorates, where our DFT code's match a calculation with all the electrons."}, "notes": ["A Bader charge is not an oxidation state: in a salt it's usually smaller, and in an alloy it also counts how the atoms share the space.", "Our own script averages the atoms' charges, and gives any maximum of the density on a bond between two like atoms of a non-metal or metalloid to those atoms.", "Electrons between the atoms, as in an electride, count as an atom's unless the density has a maximum there.", "The values leave out spin–orbit coupling.", "The remaining notes are on the crystal's structure and ground state.", "The magnetic orders were compared without spin–orbit coupling, which is strong on Rh and Ir, and can change which is lowest.", "r²SCAN can give a metal moments that are too large, or that the real one lacks, and can choose the wrong order."], "caution": "The crystal's structure or ground state is in some doubt; see the notes after the results.", "structure": {"cell": {"a": 4.362, "c": 16.522}, "sites": [["Ba", "3a", 0, 0, 0], ["Rh", "3a", 0, 0, 0.1837], ["Ir", "3a", 0, 0, 0.5089], ["Cu", "3a", 0, 0, 0.8163]], "relaxed_in": "r²SCAN", "starting_structure": "a calculated one from the Alexandria database"}, "values": {"mean_charges_e": {"Ba": 1.3, "Rh": -0.47, "Ir": -0.76, "Cu": -0.08}, "mean_basin_volumes_Å3": {"Ba": 28.2, "Rh": 20.6, "Ir": 26.2, "Cu": 15.7}}, "ground_state": {"method": "r²SCAN", "program": "our DFT code", "energy_above_hull_meV_per_atom": 36, "magnetic_order": "ferromagnetic", "kind_of_order_is_decided_in_this_method": false}, "notes_on_the_results": {"notes": ["The remaining notes are on the crystal's structure and ground state.", "The magnetic order is undecided, since the lowest states are too close to rank with confidence."]}, "run_times": {"this_property": ["Our DFT code, r²SCAN single point with Bader charges (4 atoms, 2,704 k-points, spin-polarised): 55 s on 16 vCPUs (AMD EPYC)."]}}